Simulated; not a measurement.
{"material": "amorphous SiO₂/largely crystalline HfO₂ with an oxide layer of 50% Ba and 50% Nd", "family": "dipole layers between amorphous silica and largely crystalline hafnia", "design": {"dopant": "Ba", "codopant": "Nd", "share": 50}, "added_cations_1e14_per_cm2": {"Ba": 3.63, "Nd": 3.63}, "method": "Learned potentials made this structure. NEP89 quenched the two films, and PET-MAD relaxed them, and then, with every mass set to 25 u, melted the middle of the stack at 5000 K, held it at 3200 K for 4.5 ps, cooled it to 1400 K in 9 ps and then to 100 K, and relaxed it. r²SCAN in our DFT code at 500 eV (PAW, Γ point, dipole correction) then relaxed it for up to 12 steps, towards 0.12 eV/Å. Atoms tagged 0 stayed where the potentials put them, and those tagged 2 moved as one body. The undoped stacks' and crystalline oxides' values were calculated beforehand in our DFT code, with the same PAW files. A threshold shift is the vacuum step of a blank, which is the same stack with a layer of HfO₂, less this stack's. The learned potential is poor for open 4f shells, so it melted La in place of Nd, and only the DFT relaxation tells the two apart. There Nd is trivalent, with its 4f electrons held in the core, so their levels are left out of the gap.", "check_against_measurements": "This method missed its check: for six elements, differences between mean shifts were 0.32 V off, where 0.25 was allowed and predicting no change gives 0.44. That supports a large change's direction, and not its size. The other quantities are unchecked. No measured shift was compared for Ba. No measured shift was compared for Nd.", "limits": "There is no silicon channel, gate metal or fixed charge, and the layer was put at the interface by hand. The potentials have no explicit long-range electrostatics. PET-MAD's energies favour large dipoles more than r²SCAN's do, so it probably exaggerates differences between layers. The slab's free faces can set its gap. The melt's height is fixed by an assumed volume for each oxide, which the added thickness mostly repeats.", "note": "This is one small glass. Its step scatters from glass to glass by 0.6 to 1.2 V, depending on the layer, so only the mean of many is a prediction. A state's shares are as our DFT code divides it among the atoms, and another division would give other shares.", "caution": "Some of these results are doubtful; see the notes after them.", "zero_of_the_shifts": "The blank only adds HfO₂ to HfO₂, which should shift nothing, yet its vacuum step lies 0.26 ± 0.05 V from that of the stack with no layer, for an unknown cause. So the zero of these shifts is unsure by about that much, and those from the blank were mostly more negative than the measured ones.", "threshold_shift_of_all_cells_V": {"mean": -1.04, "standard_error": 0.076, "cells": 128, "mean_from_the_stack_with_no_layer": -0.775}, "r2SCAN": {"vacuum_step_hafnia_less_silica_eV": 0.702, "slab_gap_eV": 3.463, "highest_filled_state_shares": {"Si": 0.0, "O": 0.95, "Hf": 0.04, "Ba": 0.0, "Nd": 0.01}, "lowest_empty_state_shares": {"Si": 0.32, "O": 0.67, "Hf": 0.0, "Ba": 0.01, "Nd": 0.0}, "threshold_shift_V": -2.23, "largest_force_left_eV_per_angstrom": 0.52, "dopants": {"Ba": {"effective_coordination_number": 5.42, "oxygen_bond_angstrom": 2.66, "share_of_its_oxygens_on_Si": 0.61, "share_of_its_oxygens_on_Hf": 0.44}, "Nd": {"effective_coordination_number": 6.28, "oxygen_bond_angstrom": 2.39, "share_of_its_oxygens_on_Si": 0.18, "share_of_its_oxygens_on_Hf": 0.77}}, "Si_O_Si_bridges": 43, "oxygens_on_one_Si": 10, "O_O_bonds": 0}, "structure_from_the_learned_potentials": {"cell_angstrom": [10.5, 10.5, 30.0], "elements": "Si O O O O O O O O O Si O Si O O Si Si Si O O O O Si O O O O O Si O O Si O O O Si Si O O O O O O O O Si O Si O O Si Si Si O Si Si Si Si O O Si O O Si O O O Si O O Si O O O Hf Hf Hf O O Hf Hf O O O O Hf O O O Hf O O Hf O O O Hf O O Hf Hf Hf O Hf O O O O Hf O Hf O O O Hf Hf O O O O Hf O Hf O Hf O O O O Hf O O O O O O O Hf O O O O Hf Hf Ba Ba O O Ba O O Nd O O Nd Ba O O O Nd Nd O", "tags": "101111111000101100001001001001001111110001001000101111111000110011000111211211111111222211121212121221211221222221112122212122121222112111211222111111111111111111", "positions_angstrom": [[6.665, 4.326, 12.044], [1.604, 3.578, 8.847], [9.081, 1.621, 9.832], [2.884, 0.289, 15.008], [7.621, 5.663, 12.273], [7.018, 8.256, 11.881], [7.959, 9.747, 10.085], [5.87, 4.673, 10.614], [5.265, 10.133, 10.89], [5.848, 6.997, 9.21], [1.526, 3.075, 7.314], [8.261, 9.441, 5.583], [8.019, 1.688, 12.846], [1.726, 1.472, 7.249], [9.6, 7.378, 12.22], [0.709, 7.522, 11.849], [8.939, 3.014, 6.229], [4.393, 4.19, 7.256], [9.164, 0.213, 7.706], [5.529, 4.785, 6.198], [3.412, 1.64, 9.958], [5.599, 0.946, 6.412], [9.341, 0.075, 6.088], [0.323, 10.366, 10.368], [7.541, 5.536, 7.767], [2.897, 3.779, 6.65], [5.508, 7.009, 14.644], [0.413, 10.182, 5.826], [8.28, 0.438, 9.026], [1.394, 8.524, 12.87], [4.138, 5.215, 8.489], [7.196, 8.347, 6.215], [1.362, 5.998, 11.958], [7.132, 0.394, 12.375], [1.006, 2.267, 11.014], [10.244, 1.275, 10.896], [1.362, 9.319, 9.699], [5.776, 4.015, 13.314], [1.435, 9.415, 8.066], [3.192, 10.084, 6.178], [8.231, 4.339, 5.526], [7.916, 1.835, 14.443], [5.116, 2.912, 7.952], [6.744, 0.899, 8.741], [8.334, 6.818, 10.007], [7.1, 5.345, 6.208], [7.702, 2.66, 7.253], [7.386, 6.855, 8.711], [2.825, 9.638, 10.35], [7.171, 6.848, 5.527], [2.279, 2.854, 10.193], [4.943, 5.763, 9.806], [3.995, 0.312, 16.212], [7.677, 3.012, 11.939], [4.041, 0.093, 9.874], [8.13, 7.04, 11.606], [6.842, 9.767, 11.266], [1.708, 10.411, 6.81], [7.702, 8.119, 7.744], [9.097, 1.572, 5.437], [4.208, 6.088, 14.845], [3.439, 5.509, 13.411], [4.488, 10.1, 8.407], [6.295, 1.896, 7.55], [0.888, 7.885, 10.251], [3.915, 1.775, 16.978], [5.653, 8.899, 6.233], [4.717, 10.113, 6.798], [10.487, 3.394, 6.74], [2.896, 3.948, 11.235], [2.902, 5.458, 11.882], [3.855, 6.345, 10.891], [4.718, 5.93, 24.562], [3.771, 4.305, 18.752], [7.776, 7.629, 20.213], [6.156, 9.433, 23.036], [2.264, 7.781, 17.13], [3.604, 5.903, 20.782], [1.165, 2.412, 20.952], [2.412, 4.061, 20.357], [2.529, 7.771, 20.532], [5.428, 0.16, 15.418], [9.132, 7.558, 18.254], [8.87, 5.814, 20.138], [2.276, 5.932, 24.511], [0.906, 2.432, 23.031], [9.968, 9.431, 24.562], [5.042, 0.682, 22.745], [9.084, 0.424, 17.579], [7.327, 0.411, 16.256], [6.704, 9.562, 17.57], [10.291, 7.682, 22.748], [5.013, 2.551, 18.588], [5.043, 7.68, 22.749], [3.589, 9.536, 20.228], [10.292, 4.182, 22.746], [2.22, 0.652, 20.456], [2.276, 2.432, 24.504], [8.995, 9.277, 20.115], [8.822, 4.18, 24.14], [6.159, 2.431, 23.041], [7.6, 4.148, 20.391], [9.968, 5.931, 24.562], [0.091, 6.143, 19.038], [6.349, 9.124, 20.686], [5.042, 4.18, 22.748], [2.318, 0.679, 22.549], [0.934, 4.291, 19.0], [0.907, 5.932, 23.036], [2.276, 9.435, 24.509], [3.57, 4.179, 24.137], [7.527, 2.434, 24.518], [7.57, 4.177, 22.555], [6.37, 5.942, 20.905], [4.982, 5.829, 19.349], [10.202, 9.43, 18.438], [7.57, 0.687, 22.556], [3.777, 9.537, 17.22], [7.569, 7.681, 22.554], [4.717, 9.43, 24.56], [3.57, 0.68, 24.134], [6.31, 4.303, 18.782], [6.156, 5.93, 23.038], [3.029, 7.11, 15.375], [3.571, 7.68, 24.138], [7.527, 9.435, 24.509], [1.208, 9.396, 21.033], [2.32, 4.183, 22.55], [5.494, 0.696, 19.124], [8.821, 7.681, 24.138], [9.97, 2.43, 24.56], [10.291, 0.681, 22.744], [1.023, 0.478, 18.836], [3.747, 7.411, 18.664], [4.717, 2.429, 24.563], [8.805, 2.82, 19.587], [6.351, 2.598, 20.884], [5.159, 9.212, 18.912], [7.527, 5.932, 24.511], [8.278, 9.394, 15.304], [1.097, 6.088, 20.84], [2.319, 7.681, 22.554], [0.907, 9.432, 23.034], [8.822, 0.681, 24.139], [2.898, 2.924, 14.807], [0.104, 5.389, 14.992], [3.481, 2.227, 20.001], [0.605, 3.009, 15.785], [4.079, 9.006, 13.467], [1.194, 7.926, 19.001], [6.342, 7.337, 18.714], [7.418, 7.561, 16.38], [6.684, 2.196, 17.115], [1.022, 6.2, 17.152], [7.677, 0.752, 20.101], [0.17, 10.235, 14.583], [8.266, 5.462, 15.814], [9.574, 1.242, 12.386], [0.786, 9.021, 16.689], [0.019, 2.438, 17.927], [6.722, 3.901, 15.52], [4.469, 4.801, 15.769]]}, "structure_after_r2SCAN": {"cell_angstrom": [10.5, 10.5, 30.0], "elements": "Si O O O O O O O O O Si O Si O O Si Si Si O O O O Si O O O O O Si O O Si O O O Si Si O O O O O O O O Si O Si O O Si Si Si O Si Si Si Si O O Si O O Si O O O Si O O Si O O O Hf Hf Hf O O Hf Hf O O O O Hf O O O Hf O O Hf O O O Hf O O Hf Hf Hf O Hf O O O O Hf O Hf O O O Hf Hf O O O O Hf O Hf O Hf O O O O Hf O O O O O O O Hf O O O O Hf Hf Ba Ba O O Ba O O Nd O O Nd Ba O O O Nd Nd O", "tags": "101111111000101100001001001001001111110001001000101111111000110011000111211211111111222211121212121221211221222221112122212122121222112111211222111111111111111111", "positions_angstrom": [[6.633, 4.359, 12.055], [1.604, 3.578, 8.847], [9.077, 1.645, 9.776], [2.678, 0.494, 14.43], [7.668, 5.646, 12.253], [7.007, 8.217, 11.788], [7.97, 9.718, 10.034], [5.838, 4.714, 10.634], [5.25, 10.066, 10.808], [5.848, 6.997, 9.21], [1.526, 3.075, 7.314], [8.261, 9.441, 5.583], [7.917, 1.7, 12.727], [1.726, 1.472, 7.249], [9.597, 7.304, 12.179], [0.689, 7.489, 11.807], [8.939, 3.014, 6.229], [4.393, 4.19, 7.256], [9.164, 0.213, 7.706], [5.529, 4.785, 6.198], [3.379, 1.596, 9.921], [5.599, 0.946, 6.412], [9.341, 0.075, 6.088], [0.288, 10.361, 10.333], [7.541, 5.536, 7.767], [2.897, 3.779, 6.65], [5.501, 7.013, 14.138], [0.413, 10.182, 5.826], [8.28, 0.438, 9.026], [1.33, 8.604, 12.706], [4.138, 5.215, 8.489], [7.196, 8.347, 6.215], [1.379, 5.982, 11.959], [7.083, 0.415, 12.218], [0.982, 2.264, 10.975], [10.223, 1.281, 10.856], [1.32, 9.286, 9.699], [5.842, 4.094, 13.381], [1.435, 9.415, 8.066], [3.192, 10.084, 6.178], [8.231, 4.339, 5.526], [7.725, 1.832, 14.306], [5.116, 2.912, 7.952], [6.744, 0.899, 8.741], [8.355, 6.781, 9.973], [7.1, 5.345, 6.208], [7.702, 2.66, 7.253], [7.386, 6.855, 8.711], [2.798, 9.599, 10.322], [7.171, 6.848, 5.527], [2.268, 2.816, 10.167], [4.915, 5.787, 9.818], [3.762, 0.291, 15.596], [7.622, 3.052, 11.858], [4.01, 0.064, 9.861], [8.133, 7.032, 11.566], [6.823, 9.722, 11.197], [1.708, 10.411, 6.81], [7.702, 8.119, 7.744], [9.097, 1.572, 5.437], [4.25, 6.111, 14.534], [3.511, 5.188, 13.312], [4.488, 10.1, 8.407], [6.295, 1.896, 7.55], [0.84, 7.836, 10.188], [3.783, 1.644, 16.5], [5.653, 8.899, 6.233], [4.717, 10.113, 6.798], [10.487, 3.394, 6.74], [2.919, 3.932, 11.106], [2.892, 5.377, 11.848], [3.807, 6.356, 10.882], [4.169, 5.547, 23.693], [3.366, 3.862, 17.964], [7.329, 7.284, 19.465], [5.608, 9.05, 22.167], [1.807, 7.482, 16.313], [3.177, 5.542, 19.852], [0.674, 2.045, 20.012], [1.949, 3.746, 19.562], [2.13, 7.291, 19.702], [5.236, 0.113, 14.878], [8.803, 7.315, 17.651], [8.439, 5.413, 19.281], [1.728, 5.549, 23.642], [0.358, 2.049, 22.162], [9.42, 9.049, 23.693], [4.493, 0.3, 21.876], [8.762, 0.034, 17.265], [7.1, 0.143, 15.75], [6.392, 9.278, 16.996], [9.742, 7.299, 21.879], [4.709, 2.191, 18.258], [4.494, 7.298, 21.88], [3.145, 9.044, 19.549], [9.744, 3.8, 21.877], [2.009, 0.286, 19.639], [1.728, 2.05, 23.635], [8.503, 8.922, 19.552], [8.274, 3.798, 23.27], [5.611, 2.049, 22.172], [7.198, 3.829, 19.649], [9.42, 5.549, 23.693], [-0.383, 5.73, 18.107], [5.865, 8.715, 19.892], [4.494, 3.798, 21.879], [1.769, 0.297, 21.68], [0.679, 3.968, 18.007], [0.359, 5.55, 22.167], [1.728, 9.053, 23.64], [3.022, 3.797, 23.268], [6.979, 2.052, 23.649], [7.022, 3.795, 21.686], [5.865, 5.58, 20.036], [4.581, 5.496, 18.351], [9.974, 9.064, 18.127], [7.021, 0.304, 21.686], [3.45, 9.422, 16.466], [7.02, 7.299, 21.685], [4.169, 9.048, 23.691], [3.022, 0.297, 23.265], [5.96, 3.973, 17.988], [5.608, 5.548, 22.169], [2.978, 7.115, 14.762], [3.023, 7.297, 23.269], [6.978, 9.052, 23.64], [0.629, 9.077, 20.038], [1.772, 3.801, 21.681], [4.861, 0.24, 18.558], [8.273, 7.298, 23.269], [9.422, 2.048, 23.69], [9.742, 0.298, 21.875], [0.894, 0.145, 18.019], [3.332, 7.116, 17.807], [4.169, 2.046, 23.694], [8.397, 2.402, 19.158], [5.838, 2.253, 20.022], [4.7, 8.827, 18.102], [6.979, 5.55, 23.642], [8.07, 9.244, 14.753], [0.597, 5.608, 19.986], [1.771, 7.299, 21.685], [0.358, 9.049, 22.165], [8.274, 0.298, 23.27], [2.301, 3.477, 15.625], [-0.639, 4.55, 14.217], [3.127, 1.992, 19.578], [-0.004, 2.461, 15.501], [3.906, 8.99, 13.116], [0.812, 7.37, 18.199], [5.973, 6.986, 17.87], [7.315, 7.36, 15.82], [6.527, 1.704, 16.987], [0.674, 5.847, 16.122], [7.166, 0.305, 19.232], [0.118, 10.49, 14.458], [8.086, 5.089, 15.798], [9.494, 1.32, 12.306], [0.364, 8.743, 16.167], [-0.459, 1.959, 17.698], [6.438, 3.631, 15.607], [4.559, 5.182, 15.837]]}, "notes_on_the_results": {"known_limit": "Where our DFT code holds a lanthanide's 4f shell in the core, it uses pslibrary's PAW files with an added f projector. That projector was set by agreement with VASP, so a repeat in VASP isn't wholly independent. "}, "run_times": ["melt and quench of 2 cells with the learned potential PET-MAD, 64 runs (162 atoms): 2,136 to 4,537 s each on 4 vCPUs (AMD EPYC, Intel Xeon).", "r²SCAN relaxation in our DFT code, 128 runs (162 atoms): 134 to 1,223 s each on 16 vCPUs (AMD EPYC, Intel Xeon).", "HSE06 single point in our DFT code, 4 runs (162 atoms): 414 to 756 s each on 16 vCPUs (AMD EPYC, Intel Xeon)."]}